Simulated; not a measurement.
{"formula": "BiAl(PO4)2", "space_group": "C2/m", "property": "Bader charges", "method": {"name": "r²SCAN, with Bader's analysis of the density", "program": "our DFT code", "known_error": "In our tests on over 100 crystals, our DFT code's and VASP's mean charges of an element differed by 0.01 e in the median, and by about 0.3 e at most, in perchlorates, where our DFT code's match a calculation with all the electrons."}, "notes": ["Sites are numbered by element in the order of the structure's list, and are given only where an element's atoms differ by 0.05 e or more.", "A Bader charge is not an oxidation state: in a salt it's usually smaller, and in an alloy it also counts how the atoms share the space.", "Our own script averages the atoms' charges, and gives any maximum of the density on a bond between two like atoms of a non-metal or metalloid to those atoms.", "The values leave out spin–orbit coupling.", "The remaining notes are on the crystal's structure and ground state.", "With spin–orbit coupling a gap in r²SCAN is usually too narrow, so it needn't be nearer the real one than the gap without."], "structure": {"cell": {"a": 7.886, "b": 5.163, "c": 6.901, "beta": 92.34}, "sites": [["Bi", "2a", 0, 0, 0], ["Al", "2c", 0, 0, 0.5], ["P", "4i", 0.3592, 0, 0.7198], ["O", "4i", 0.2253, 0, 0.5594], ["O", "4i", 0.2951, 0, 0.9269], ["O", "8j", 0.0282, 0.2534, 0.2973]], "relaxed_in": "r²SCAN", "starting_structure": "a calculated one from the Alexandria database"}, "values": {"mean_charges_e": {"Bi": 2.16, "Al": 2.62, "P": 3.89, "O": -1.57}, "charges_of_unlike_sites_e": {"O1": -1.62, "O2": -1.52, "O3": -1.57}, "mean_basin_volumes_Å3": {"Bi": 17.5, "Al": 3.2, "P": 2.8, "O": 14.3}}, "ground_state": {"method": "r²SCAN", "program": "our DFT code", "energy_above_hull_meV_per_atom": 24, "magnetic_order": "none"}, "notes_on_the_results": {"notes": ["The remaining notes are on the crystal's structure and ground state.", "Without spin–orbit coupling, a wide gap in r²SCAN of an oxide of Bi is typically within about 10% of the measured edge of absorption."]}, "run_times": {"this_property": ["Our DFT code, r²SCAN single point with Bader charges (12 atoms, 288 k-points): 36 s on 4 vCPUs (AMD EPYC)."]}}